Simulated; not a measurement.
{"formula": "Y3CoBi", "space_group": "P2_1/m", "property": "magnetic ground state among collinear orders", "method": {"name": "r²SCAN+rVV10", "program": "dft", "known_error": "On metals of V to Ni other than oxides and halides in our tests, it told rightly whether a magnet has a net moment or is an antiferromagnet in 82 of 96, made strong magnets' net moments 14% too large on average, and gave moments to 13 of 22 that have no magnetic order. Its competing phases and elements may have used any of our builds. Put on one zero, their energies agreed within 0.13 meV per atom in nine of ten, but about one magnetic run in fifty ended in another state."}, "notes": ["The moments are spins alone, and a site's is that within a sphere whose radius is about 0.4 of its atom's shortest bond.", "A label such as Y1 counts that element's sites, in the structure's order.", "The values with spin–orbit coupling rest on a further run, with no atom moved and the spins started along c. All the others leave it out.", "The polarisation is averaged over about 0.1 eV.", "Moments that are too large can reverse the polarisation's sign, as they do in iron.", "r²SCAN puts the magnetic metals Cr, Fe and Co too low in energy beside many of their compounds, so one that has been made can seem unstable, most of all where that element is among its competing phases.", "In our tests, without rVV10, r²SCAN made most magnetic metals' net moments too large, a few by over half. A weak moment can be several times too large, and even a large one may not be real."], "caution": "Some of these results are doubtful; see the notes after them.", "structure": {"cell": {"a": 8.201, "b": 4.227, "c": 8.342, "beta": 116.55}, "sites": [["Y", "2e", 0.0495, 0.25, 0.2182], ["Y", "2e", 0.3175, 0.25, 0.8961], ["Y", "2e", 0.6636, 0.25, 0.4214], ["Co", "2e", 0.0436, 0.25, 0.5534], ["Bi", "2e", 0.6676, 0.25, 0.8099]], "relaxed_in": "r²SCAN+rVV10", "starting_structure": "a calculated one from the Alexandria database"}, "values": {"magnetic_order": "ferromagnetic", "kind_of_order_is_decided_in_this_method": true, "net_moment_μB_per_formula_unit": 2.23, "magnetisation_T": 0.2, "site_moments_μB": {"Y1": 0.1, "Y2": 0.11, "Y3": 0.05, "Co": 1.41, "Bi": -0.03}, "spin_polarisation_at_fermi_level_percent": 21, "with_spin_orbit": {"sizes_of_spin_moments_μB": {"Co": 1.41}, "net_spin_moment_μB_per_formula_unit": 2.22}, "without_it_on_the_same_k_points": {"sizes_of_spin_moments_μB": {"Co": 1.41}, "net_spin_moment_μB_per_formula_unit": 2.23}, "list_of_orders": [{"order": "spins opposed in none of the Co–Co pairs at 2.28 Å, all at 8.10 Å and none at 8.15 Å", "energy_meV_per_magnetic_atom": -2.2}, {"order": "spins opposed in none of the Co–Co pairs at 2.28 Å, half at 8.10 Å and none at 8.15 Å", "energy_meV_per_magnetic_atom": -1.4}, {"order": "parallel spins on Co", "energy_meV_per_magnetic_atom": 0}, {"order": "spins opposed in none of the Co–Co pairs at 2.28 Å, all at 8.10 Å and all at 8.15 Å", "energy_meV_per_magnetic_atom": 7.9}, {"order": "spins opposed in all of the Co–Co pairs at 2.28 Å, none at 8.10 Å and all at 8.15 Å (0.4 μB on Co)", "energy_meV_per_magnetic_atom": 200}]}, "ground_state": {"method": "r²SCAN+rVV10", "program": "dft", "energy_above_hull_meV_per_atom": 37}, "notes_on_the_results": {"notes": ["By their coarse meshes of k-points, the list's energies can be several meV off.", "This is the lowest state found from 11 collinear starts. The list's distances and energies, per Co, are from rougher runs with fewer k-points, on the structure relaxed from parallel spins. With the two compared states relaxed and with the full k-points, the best other state lies 4.6 meV per Co higher. The list leaves out further states, from +52 up."]}}